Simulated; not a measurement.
{"formula": "GdAl3(BO3)4", "space_group": "R32", "property": "refractive index and optical absorption", "method": {"name": "r²SCAN by independent particles, moved to HSE06's gap, without excitons, local fields, phonons or spin–orbit coupling", "program": "dft", "known_error": "We have no test on magnets, and in our tests on 54 other crystals with direct gaps over 1.2 eV, it missed the refractive index measured below the gap by 3% on average."}, "notes": ["In a magnet one shift for all transitions is crude, and those within an ion's own shell, which colour many such crystals, are missing. r²SCAN misplaces the f levels of Gd, so the transitions from or to them are unreliable.", "The onsets share the error of HSE06's gap. In our tests on 19 crystals other than halides to which it gave over 6 eV, HSE06 missed the measured gap, mostly an edge of absorption, by 0.65 eV on average, and was usually too narrow.", "Coordinates of k are in the reciprocal axes of the conventional cell.", "The remaining notes are on the crystal's structure and ground state.", "The gap in r²SCAN is typically 20 to 30% too narrow, by our tests.", "r²SCAN can choose the wrong magnetic order, or give one to a crystal that really has none."], "caution": "The crystal's structure or ground state is in some doubt; see the notes after the results.", "values": {"refractive_index_at_long_wavelengths": 1.68, "electronic_permittivity": 2.81, "refractive_index_at_589_nm": 1.69, "refractive_index_at_589_nm_by_polarisation": {"across c": 1.71, "along c": 1.65}, "birefringence_at_long_wavelengths": 0.054, "birefringence_at_589_nm": 0.055, "abbe_number": 99, "onset_of_direct_absorption_at_1_per_μm_eV": 7.36, "onset_above_band_gap_eV": 0.15, "onset_of_direct_absorption_at_10_per_μm_eV": 9.4, "direct_absorption_at_589_nm_per_μm": 0, "efficiency_of_an_ideal_solar_cell_0.5_μm_thick_by_direct_absorption_percent": 0.0}, "structure": {"cell": {"a": 9.307, "c": 7.253}, "sites": [["Gd", "3a", 0, 0, 0], ["Al", "9d", 0.556, 0, 0], ["B", "3b", 0, 0, 0.5], ["B", "9e", 0.4424, 0, 0.5], ["O", "9e", 0.5908, 0, 0.5], ["O", "9e", 0.8513, 0, 0.5], ["O", "18f", 0.0335, 0.2185, 0.1898]], "relaxed_in": "r²SCAN", "starting_structure": "a measured one from the Crystallography Open Database"}, "ground_state": {"method": "r²SCAN", "program": "dft", "energy_above_hull_meV_per_atom": 0, "magnetic_order": "ferromagnetic", "kind_of_order_is_decided_in_this_method": false}, "notes_on_the_results": {"notes": ["Every transition is moved up by 2.78 eV, which makes the least direct gap 7.28 eV, as in HSE06. The band gap in HSE06 is 7.22 eV, and without a phonon or the flip of a spin nothing is absorbed between the two.", "The transition across r²SCAN's least direct gap, at the zone-boundary point k = (0, 1, 0.5), is forbidden or nearly so: its Kane energy 2|p|²/m is under 0.01 eV. No transition at that point up to 3.0 eV higher has a mean Kane energy of 1 eV.", "The polarisations' onsets lie close together: their spread, from where one reaches 1 per μm to where all do, is 0.01 eV.", "Up to 14 eV, the mean ε₂, smoothed, has a peak of 3.9 at 12.1 eV.", "The remaining notes are on the crystal's structure and ground state.", "The magnetic order is undecided, since the lowest states are too close to rank with confidence."]}, "run_times": {"this_property": ["HSE06 single point with band energies (20 atoms, 28 k-points, bands at 4 k-points, spin-polarised): 45 s on 16 vCPUs (AMD EPYC).", "r²SCAN single point with independent-particle optics, 2 runs (20 atoms, 256 k-points, spin-polarised): 38 s (1 k-point for the optics, 42 empty bands) and 4.5 min (59 empty bands) on 16 vCPUs (AMD EPYC).", "Together these used 94 vCPU-minutes."]}}